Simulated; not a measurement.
{"formula": "LiGaSe2", "space_group": "Pna2_1", "property": "relaxed structure and ground state", "method": {"name": "r²SCAN+D3", "program": "dft", "in_general": "The crystal is relaxed with density functional theory in a plane-wave PAW code, using r²SCAN+D3, with spin. That is r²SCAN, a meta-GGA functional, with the D3(BJ) correction for dispersion forces. DFT starts from a learned potential's guess (PET-MAD or PET-OMat) where that lies near the starting structure, and from the starting structure too where the guess goes far. A few collinear magnetic orders are tried wherever a moment survives, and the relaxation keeps the starting symmetry unless such an order lowers it. All this is at 0 K, for perfectly ordered crystals, without zero-point energy, spin–orbit coupling or a Hubbard U. D3 adds an attraction between pairs of atoms, whose strength goes by their elements and their numbers of neighbours. It is used with Becke–Johnson damping and without its three-body term. D4 has one, but its pair terms differ too, since they depend on charges and have other fitted numbers. In the binding between layers, chains or molecules, that difference outweighed the triples in about half of 38 crystals that we compared. For some elements the pairs' strength can change abruptly with the number of neighbours, which put steps of up to 75 meV per atom in the energies of their measured crystals as we scaled the cells. Such steps turned up with Cr, Mn, Fe, Co, Ni, Ge, Mo, Tc, Ru, Pd, In, Sn, W, Re, Tl and Pb, though seldom with some of them."}, "values": {"volume_Å3_per_atom": 22.92, "density_g_per_cm3": 4.25, "formation_energy_eV_per_atom": -1.057, "band_gap_eV": 2.81, "least_direct_gap_eV": 2.81, "magnetic_order": "none"}, "structure": {"cell": {"a": 6.83, "b": 8.206, "c": 6.542}, "sites": [["Li", "4a", 0.0873, 0.1218, 0], ["Ga", "4a", 0.0738, 0.626, 0.0029], ["Se", "4a", 0.0673, 0.6197, 0.3713], ["Se", "4a", 0.0921, 0.1333, 0.3853]], "relaxed_in": "r²SCAN+D3", "starting_structure": "a measured one from the Crystallography Open Database", "before_relaxation": {"space_group": "Pna2_1", "cell": {"a": 6.832, "b": 8.237, "c": 6.535}, "sites": [["Li", "4a", 0.09, 0.122, 0], ["Ga", "4a", 0.073, 0.6259, 0.0049], ["Se", "4a", 0.0661, 0.6186, 0.3727], ["Se", "4a", 0.0936, 0.1348, 0.3884]]}}, "measured": ["Measured at an unlisted temperature: a = 6.832 Å, b = 8.237 Å and c = 6.535 Å (Isaenko et al., Crystal Research and Technology 38, 379, 2003; COD 1531591). The relaxed volume is 0.3% smaller. In the measured cell, the relaxed fractional coordinates put every atom within 0.03 Å of its measured place."], "notes_on_the_results": {"notes": ["Relaxed LiGaSe₂: space group Pna2_1, 16 atoms in the primitive cell, 22.92 Å³ per atom, 4.25 g/cm³", "Neighbours: Li has 4 Se (1 at 2.50, 2 at 2.52 and 1 at 2.54 Å) [LiSe₄ tetrahedron, angles 107 to 113°]. Ga has 4 Se (1 at 2.39, 1 at 2.40 and 2 at 2.41 Å) [GaSe₄ tetrahedron, angles 107 to 113°]. Se1 has 2 Ga at 2.39 and 2.41 Å and 2 Li at 2.50 and 2.52 Å. Se2 has 2 Ga at 2.40 and 2.41 Å and 2 Li at 2.52 and 2.54 Å. The shortest Li–Ga distance is 3.90 Å and Ga–Ga 3.98 Å.", "Formation energy: −1.057 eV per atom, from bcc Li (space group Im-3m), α-Ga (space group Cmce) and trigonal Se (space group P3_121).", "Magnetism: no moments survive from a start with parallel spins.", "Band gap (r²SCAN+D3): 2.81 eV, direct, at Γ."]}, "run_times": {"this_calculation": ["r²SCAN+D3 single point, 2 runs (16 atoms): 54 s (120 k-points) and 62 s (36 k-points, spin-polarised) on 4 vCPUs (AMD EPYC).", "r²SCAN+D3 relaxation (16 atoms, 36 k-points, 5 steps): 8 s on 16 vCPUs (AMD EPYC).", "r²SCAN+D3 single point with band energies (16 atoms, 36 k-points, bands at 66 k-points): 11 s on 16 vCPUs (AMD EPYC).", "r²SCAN+D3 single point with band energies (16 atoms, 36 k-points, bands at 4 k-points): 30 s on 4 vCPUs (AMD EPYC).", "s-dftd3, D3 dispersion energies at several volumes (16 atoms): 1 s on 4 vCPUs (AMD EPYC).", "Together these used 15 vCPU-minutes."]}}